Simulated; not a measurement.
{"title": "Ni dissolved in OsAl", "series": ["Guests in OsAl, on the Al site", "Guests in OsAl, on the Os site", "Ni in intermetallic compounds, on a host atom's site"], "method": "Plane-wave PAW DFT in our DFT code, in a neutral periodic cell of the ideal crystal, of fixed size, at 0 K, with no zero-point energy or spin–orbit coupling. The learned potential PET-MAD-S 1.6 proposed starting structures, and gives none of the values. r²SCAN relaxed them with quicker settings: a 2×2×2 k-mesh, a smearing of 0.2 eV, coarser grids, larger cores for a host's late metals, and plane waves that fade out around 390 eV. r²SCAN's energies are single points at those structures, on a 5×5×5 mesh (interpolated from a coarser one) with that cutoff at 570 eV and a search for lower electronic and magnetic states, and are extrapolated from a smearing of 0.1 eV to none. PBEsol, RPBE and optB86b-vdW gave single points on the coarse mesh, with spin only where r²SCAN has moments and with those structures stretched to each one's own lattice, and take r²SCAN's correction for the mesh.", "definitions": "A solution energy is that of putting one guest atom in the crystal, and is positive where that costs energy. The guest comes from face-centred cubic Ni, whose atoms' moments, in μB, are 0.7 in r²SCAN, 0.6 in PBEsol, 0.7 in RPBE and 0.6 in optB86b-vdW. A removed host atom goes to a reservoir at either of two limits. Each is where the host meets that pure element (hexagonal close-packed Os; face-centred cubic Al) or, if that comes first, where the other element's vacancies cost nothing. Each method has its own limits, which are named as in r²SCAN. These are outer bounds, which ignore antisites, the host's other compounds and any that the guest would form. A relaxation volume is by how much the defect would swell a free crystal, from the cell's pressure. The strain energy is roughly what that swelling would take off the solution energy, and hasn't been taken off. A route's highest saddle includes the making of any vacancy, and so is its activation energy in equilibrium, along its easiest direction. Routes and sites that aren't listed aren't compared, and may be lower.", "known_errors": "These solution energies haven't been checked against measurements. In compounds, activation energies were on average 51% off the measured ones, and 9 of 10 were too high. That misses our mark for the values. In tests, a final mesh 1.6 times as dense moved 9 solution energies by 0.03 eV on average (0.9% of their size, and 0.06 eV at most). Cells of twice the size moved 15 solution energies by 0.05 eV on average (1.4% of their size, and 0.19 eV at most). VASP in our DFT code's place moved 9 solution energies by 0.01 eV on average (0.3% of their size, and 0.03 eV at most).", "doubts": ["Some of these results are doubtful; see the notes after them."], "host": {"name": "OsAl", "structure": "CsCl type", "space_group": "Pm-3m (221)", "r²SCAN lattice constants, Å": [2.998, 2.998, 2.998], "r²SCAN bulk modulus, GPa": 253, "supercell": "108 sites, at least 12.72 Å from their images", "formation energy, eV per atom": {"r²SCAN": -0.44, "PBEsol": -0.35, "RPBE": -0.36, "optB86b-vdW": -0.37}, "r²SCAN mean Bader charges, e": {"Os": -2.29, "Al": 2.29}, "r²SCAN chemical potentials, in eV from the pure elements'": {"Os-rich": {"Os": 0.0, "Al": -0.89}, "Al-rich": {"Os": -0.89, "Al": 0.0}}}, "sites": {"on the Os site": {"solution energy, eV": {"against pure Os": {"r²SCAN": -0.52, "PBEsol": -0.59, "RPBE": -0.57, "optB86b-vdW": -0.56}, "Os-rich": {"r²SCAN": -0.52, "PBEsol": -0.59, "RPBE": -0.57, "optB86b-vdW": -0.56}, "Al-rich": {"r²SCAN": -1.41, "PBEsol": -1.3, "RPBE": -1.29, "optB86b-vdW": -1.3}}, "agreement": "r²SCAN, PBEsol, RPBE and optB86b-vdW put its value against pure Os from -0.59 to -0.52 eV, a spread of 13% of r²SCAN's value.", "in r²SCAN": {"guest's nearest atoms' distances, Å": {"Al": [2.59, 2.59, 2.59, 2.59, 2.59, 2.59, 2.59, 2.59], "Os": [2.99, 2.99, 2.99, 2.99, 2.99, 2.99]}, "guest's Bader charge, e": -0.92, "guest's Bader volume, Å³": 15.3, "guest's moment, μB": 0.0, "relaxation volume, Å³": -2.4, "those distances in the perfect crystal, Å": {"Al": [2.6, 2.6, 2.6, 2.6, 2.6, 2.6, 2.6, 2.6], "Os": [3.0, 3.0, 3.0, 3.0, 3.0, 3.0]}, "guest's distance from the site, Å": 0.0, "largest move of a host atom, Å": 0.01, "strain energy of the fixed cell, eV": 0.0, "atoms around the guest (x y z from it, Å)": "Al 1.50 1.50 1.49; Al 1.50 1.50 -1.49; Al -1.50 1.50 -1.49; Al -1.50 -1.50 -1.49; Al -1.50 1.50 1.49; Al -1.50 -1.50 1.49; Al 1.50 -1.50 1.49; Al 1.50 -1.50 -1.49; Os 0.00 0.00 -2.99; Os 0.00 0.00 2.99; Os 0.00 2.99 0.00; Os -2.99 0.00 0.00; Os 0.00 -2.99 0.00; Os 2.99 0.00 0.00"}}, "on the Al site": {"solution energy, eV": {"against pure Al": {"r²SCAN": 1.52, "PBEsol": 1.39, "RPBE": 1.38, "optB86b-vdW": 1.39}, "Os-rich": {"r²SCAN": 0.63, "PBEsol": 0.68, "RPBE": 0.66, "optB86b-vdW": 0.65}, "Al-rich": {"r²SCAN": 1.52, "PBEsol": 1.39, "RPBE": 1.38, "optB86b-vdW": 1.39}}, "agreement": "r²SCAN, PBEsol, RPBE and optB86b-vdW put its value against pure Al from 1.38 to 1.52 eV, a spread of 9% of r²SCAN's value.", "in r²SCAN": {"guest's nearest atoms' distances, Å": {"Os": [2.55, 2.55, 2.55, 2.55, 2.55, 2.55, 2.55, 2.55], "Al": [3.0, 3.0, 3.02, 3.02, 3.02, 3.02]}, "guest's Bader charge, e": 0.17, "guest's Bader volume, Å³": 9.7, "guest's moment, μB": 0.0, "relaxation volume, Å³": -2.6, "those distances in the perfect crystal, Å": {"Os": [2.6, 2.6, 2.6, 2.6, 2.6, 2.6, 2.6, 2.6], "Al": [3.0, 3.0, 3.0, 3.0, 3.0, 3.0]}, "guest's distance from the site, Å": 0.0, "largest move of a host atom, Å": 0.05, "strain energy of the fixed cell, eV": 0.0, "atoms around the guest (x y z from it, Å)": "Os -1.47 1.47 1.47; Os 1.47 -1.47 -1.47; Os 1.47 -1.48 1.47; Os 1.47 1.47 -1.47; Os -1.48 -1.47 1.47; Os -1.47 -1.47 -1.47; Os -1.47 1.47 -1.47; Os 1.47 1.47 1.47; Al 0.00 0.00 3.00; Al 0.00 0.00 -3.00; Al 3.02 0.00 0.00; Al 0.00 -3.02 0.00; Al 0.00 3.02 0.00; Al -3.02 0.00 0.00"}}}, "compared": {"Os-rich": {"lowest of these sites": {"r²SCAN": "Os site", "PBEsol": "Os site", "RPBE": "Os site", "optB86b-vdW": "Os site"}, "each route's highest saddle over the guest on its lowest site, eV": {"by Os vacancies": {"r²SCAN": 4.33, "PBEsol": 4.36, "RPBE": 3.96, "optB86b-vdW": 4.14}, "by Al vacancies": {"PBEsol": 7.3, "RPBE": 6.72, "optB86b-vdW": 6.91}}, "lowest of these routes": {"r²SCAN": "by Os vacancies", "PBEsol": "by Os vacancies", "RPBE": "by Os vacancies", "optB86b-vdW": "by Os vacancies"}}, "Al-rich": {"lowest of these sites": {"r²SCAN": "Os site", "PBEsol": "Os site", "RPBE": "Os site", "optB86b-vdW": "Os site"}, "each route's highest saddle over the guest on its lowest site, eV": {"by Os vacancies": {"r²SCAN": 3.45, "PBEsol": 3.66, "RPBE": 3.24, "optB86b-vdW": 3.4}, "by Al vacancies": {"r²SCAN": 9.94, "PBEsol": 9.42, "RPBE": 8.9, "optB86b-vdW": 9.12}}, "lowest of these routes": {"r²SCAN": "by Os vacancies", "PBEsol": "by Os vacancies", "RPBE": "by Os vacancies", "optB86b-vdW": "by Os vacancies"}}}, "notes_on_the_results": {"doubts": ["The route by Os vacancies has doubts, which its own record lists.", "The route by Al vacancies has doubts, which its own record lists."]}, "run_times": ["r²SCAN relaxation of the perfect supercell, in our DFT code (108 atoms): 31 s on 16 vCPUs (AMD EPYC).", "r²SCAN single points at the full cutoff, on the fine mesh with a search for lower electronic states, and on the coarse mesh, in our DFT code, 3 runs (108 atoms): 37 to 48 s each on one H100.", "single points in PBEsol, RPBE, optB86b-vdW, in our DFT code, 3 runs (108 atoms): 11 to 16 s each on one H100.", "relaxations of a reference crystal or molecule in each functional, in our DFT code, 8 runs (1 to 2 atoms): 6 to 21 s each on 8 vCPUs (AMD EPYC).", "a search for single sites' forms with the learned potential PET-MAD-S 1.6, which only proposes structures, 2 runs (108 atoms): 63 to 102 s each on 4 vCPUs (AMD EPYC, Intel Xeon).", "r²SCAN relaxations of one site, in our DFT code, 2 runs (108 atoms): 122 to 149 s each on 8 vCPUs (AMD EPYC 9755)."]}